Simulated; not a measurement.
{"defect": "interstitial H", "place": "6.3 Å into the Al₀.₅Ga₀.₅N from interface 1, the Ga face, (0001), of GaN under Al₀.₅Ga₀.₅N", "stack": "Al₀.₅Ga₀.₅N on GaN(0001)", "series": ["interstitial H in a stack of Al₀.₅Ga₀.₅N on GaN(0001), by its depth at interface 1, the Ga face, (0001), of GaN under Al₀.₅Ga₀.₅N"], "model": "The clean cell has 320 atoms and is 12.7 × 11.0 Å in the plane. It repeats 13 Å of GaN and 13 Å of Al₀.₅Ga₀.₅N, with no vacuum. The cell is a coherent (0001) superlattice of 13 Å of GaN and 13 Å of Al₀.₅Ga₀.₅N, with GaN's r²SCAN lattice constant in the plane (a = 3.184 Å). The Al₀.₅Ga₀.₅N is stretched by 1.3%. An alloy is ordered, so that each site's four neighbours have their sublattice's mean composition, and its band edges differ somewhat from a random one's. The stack has no carriers to screen its interfaces' polarisation charges, so each layer has a field, and there is no electron gas. It was built from the ideal lattices, and r²SCAN relaxed its atoms and its period.", "method": "Plane-wave PAW DFT in our DFT code, with waves that fade out about a cutoff of 510 eV and end at 561, the one k-point (¼, ¼, ¼) and 0.01 eV of Gaussian smearing. The meta-GGA r²SCAN and the screened hybrid HSE06 each relaxed all the atoms, at a fixed lattice. The learned potential PET-MAD, which knows no charge, relaxed 72 starts near this site and proposed 32 forms. Rough neutral single points, and then the relaxed states' orbitals, suggested which charges could be stable with the Fermi level between about -0.2 and 3.9 eV on HSE06's scale below. No charge past ±4 was tried, nor past ±2 in a cell that differs from the clean one only by an O atom or an added H. r²SCAN relaxed the likeliest forms, and some that were built by rule, with the charge +1, 0 or −1. In each charge that it held, it also relaxed any new form among the lowest two that another learned potential found from those forms and 32 or more distortions. That search had two rounds, whose starts and forms are counted together, repeats included. The second had more and other distortions, and handed up to twice as many forms to r²SCAN. HSE06 relaxed the lowest of them and further starts, with the charge +1, 0 or −1. Each charge's lowest state was then solved again, in every functional, with a free spin and a search for lower electronic states. A charge counts only if it stays at the defect. Its periodic images are removed by this study's own solution of Komsa and Pasquarello's model, with a Gaussian charge and a fitted dipole between layers of calculated permittivity, lined up at the far atoms. As a check, HSE06 relaxed each state again in a cell of twice the area, without that search. A layer's band edges are calculated apart, in the same functional on a k-mesh, and lined up by the potential at its inner atoms. They are the bulk material's, and lack a thin layer's confinement, though a monolayer's are those of the lone sheet. A crystal's have r²SCAN's shift from spin–orbit coupling, which nothing else has, and a glass's lie in the tails of its bands. No energy has vibrations or temperature.", "known_errors": "Against 10 measured levels of dangling bonds at Si and SiC under SiO₂, HSE06 was 0.58 eV off on average (28% of the gap). That failed our check, as it did no better between like cases than predicting no change. On Si its +1/0 levels were on average 0.31 eV too low (28%), and its 0/−1 levels 0.13 eV too high (12%). On SiC those of a C adatom over a second-layer C, which may not be the measured centre, were 2.01 eV too high (62%). Against 46 measured levels of main-group defects in bulk crystals, placed in the middle of such stacks' channels, HSE06 gave a value for 43, and was 0.13 eV off on average (7% of the gap). That missed our marks, but beat predicting no change between like cases. Against 24 measured levels of transition metals placed likewise, HSE06 was 0.18 eV off on average (13% of the gap). That passed our check. Against 7 measured valence offsets of heterojunctions, HSE06 was 0.12 eV off on average (23% of their size). That missed our marks, but beat predicting no change between like cases. HSE06's isotropic hyperfine couplings were a median of 22% from 9 measured ones. That missed our marks, but beat predicting no change between like cases. A 4×4 k-mesh moved r²SCAN's formation energies of seven defects by up to 0.03 eV (about 1%) in a stack on Si that is 12 Å wide, and a Si vacancy's by 0.18 eV (about 5%) in one of 11 Å. The search for forms had one round unless the method says two, and it can miss a lower one, above all in a glass. After one round, a harder search put some charge over 0.1 eV lower in r²SCAN in 18 of 70 random defects, by 0.55 eV on average (19% of those formation energies) and up to 1.3. After two, a third round did so in 8 of 50 others, by 0.47 eV on average (23% of those formation energies) and up to 1.0. A state with fewer than two unpaired electrons had our DFT code's light search for lower electronic states, and its standard one lowered none of 180 such states. In 139 defects, VASP's r²SCAN levels on the same structures differed by 0.02 eV on average (0.8% of the first layer's HSE06 gap).", "notes": ["In charge 0 the atoms ended in different forms in HSE06 and r²SCAN, so part of their difference is one of structure.", "In HSE06's charge 0 the H is no atom or hydride, but still a proton on an anion, and each electron beyond charge +1 lies on the stack's own atoms beside it.", "In charge −1 it lies 4.8 Å into the Al₀.₅Ga₀.₅N from interface 1, the Ga face, (0001), of GaN under Al₀.₅Ga₀.₅N.", "At a level outside the gap of GaN, one of the two charges would in time give its carrier to those bands. It stays at the defect here, since this thin cell's gap is wider or its own atoms hold it."], "conventions": "Edges, levels and orbitals count from each functional's own valence edge of GaN, where that layer comes nearest to the defect. A formation energy has the Fermi level there, and exchanges atoms with H₂ molecules. Atoms keep their numbers in the clean stack. The near atoms' places count from the defect's centre, with z across the layers. Each is at its periodic image nearest that, so a bond may cross the cell's edge. An IAO charge is an atom's charge in our DFT code's intrinsic atomic orbitals. A distortion includes any shift of whole layers against each other, which so small a cell can exaggerate.", "band_edges_eV": {"HSE06": {"GaN": {"valence": 0.0, "conduction": 3.21}, "Al₀.₅Ga₀.₅N": {"valence": -0.23, "conduction": 3.92}}, "HISS": {"GaN": {"valence": 0.0, "conduction": 4.06}, "Al₀.₅Ga₀.₅N": {"valence": -0.26, "conduction": 4.8}}, "TASK": {"GaN": {"valence": 0.0, "conduction": 3.11}, "Al₀.₅Ga₀.₅N": {"valence": -0.23, "conduction": 3.94}}, "r²SCAN": {"GaN": {"valence": 0.0, "conduction": 2.36}, "Al₀.₅Ga₀.₅N": {"valence": -0.22, "conduction": 3.13}}, "G₀W₀ from HSE06, in the bulk crystal, on HSE06's scale, with no like correction to the defect's levels": {"known_error": "G₀W₀'s edges aren't shown to be better than the hybrids'. It has no vertex terms or vibrations, its gap of Si is 1.41 eV, or 26% over the 1.12 measured at room temperature, and a start from r²SCAN made seven crystals' gaps 6 to 15% narrower.", "GaN": {"valence": -0.8, "conduction": 3.11}, "Al₀.₅Ga₀.₅N": {"valence": -1.09, "conduction": 3.9}}}, "lowest held charges as the Fermi level rises through the gap of GaN": {"HSE06": ["+1", "−1"], "HISS": ["+1", "−1"], "TASK": ["+1", "−1"], "r²SCAN": ["+1", "−1"]}, "charge_transition_levels": [{"charges": "+1/0", "eV": {"HSE06": 3.68, "HISS": 4.17, "TASK": 3.5, "r²SCAN": 3.01}, "against GaN": {"over the conduction edge": ["HSE06", "HISS", "TASK", "r²SCAN"]}, "in_HSE06": {"both_charges_can_be_the_lowest": false, "mass_weighted_distortion_angstrom_root_u": 7.1, "note": "The two charges differ in their bonds, so the distortion and any relaxation energy include that rebonding, which may have a barrier.", "from the edges of GaN, eV": {"over_valence": 3.68, "under_conduction": -0.47}, "from the edges of Al₀.₅Ga₀.₅N, eV": {"over_valence": 3.91, "under_conduction": 0.24}, "at the fixed atoms of charge 0": {"vertical_level_eV": 2.48, "relaxation_energy_eV": 1.2}, "eV in a cell of twice the area": 3.63}}, {"charges": "+1/−1", "eV": {"HSE06": 2.8, "HISS": 3.28, "TASK": 2.37, "r²SCAN": 2.21}, "against GaN": {"in the gap": ["HSE06", "HISS", "TASK", "r²SCAN"]}, "in_HSE06": {"both_charges_can_be_the_lowest": true, "mass_weighted_distortion_angstrom_root_u": 7.5, "note": "The two charges differ in their bonds, so the distortion and any relaxation energy include that rebonding, which may have a barrier.", "from the edges of GaN, eV": {"over_valence": 2.8, "under_conduction": 0.41}, "from the edges of Al₀.₅Ga₀.₅N, eV": {"over_valence": 3.03, "under_conduction": 1.12}, "eV in a cell of twice the area": 2.79}}, {"charges": "0/−1", "eV": {"HSE06": 1.92, "HISS": 2.38, "TASK": 1.24, "r²SCAN": 1.4}, "against GaN": {"in the gap": ["HSE06", "HISS", "TASK", "r²SCAN"]}, "in_HSE06": {"both_charges_can_be_the_lowest": false, "mass_weighted_distortion_angstrom_root_u": 5.5, "note": "The two charges differ in their bonds, so the distortion and any relaxation energy include that rebonding, which may have a barrier.", "from the edges of GaN, eV": {"over_valence": 1.92, "under_conduction": 1.29}, "from the edges of Al₀.₅Ga₀.₅N, eV": {"over_valence": 2.15, "under_conduction": 2.0}, "at the fixed atoms of charge −1": {"vertical_level_eV": 0.87, "relaxation_energy_eV": 1.05}, "eV in a cell of twice the area": 1.94}}], "U = E(q+1) + E(q−1) − 2E(q), in eV, by q": {"0": {"HSE06": -1.76, "HISS": -1.79, "TASK": -2.26, "r²SCAN": -1.61}}, "charge_states": [{"charge": "+1", "formation_energy_eV": {"HSE06": -0.71, "HISS": -1.18, "r²SCAN": -0.1}, "in_HSE06": {"net_spin_moment_mu_B": 0, "atoms": [{"atom": "H321", "bonds_angstrom": {"N233": 1.006, "Ga217": 1.93}, "bond_angles_degrees": [177.3], "iao_charge": 0.24}, {"atom": "Ga217", "bonds_angstrom": {"N193": 1.896, "N197": 1.896, "N206": 1.903, "H321": 1.93, "N169": 2.278}, "iao_charge": 0.84, "iao_charge_in_the_clean_stack": 0.84}, {"atom": "N233", "bonds_angstrom": {"H321": 1.006, "Al245": 1.926, "Al241": 1.926, "Ga254": 1.985}, "bond_angles_degrees": [99.7, 103.2, 103.6, 115.1, 115.1, 116.8], "iao_charge": -0.89, "iao_charge_in_the_clean_stack": -0.96}], "new_bonds_angstrom": {"N169–Ga217": 2.28, "Ga217–H321": 1.93, "N233–H321": 1.01}, "broken_bonds_angstrom": {"Ga217–N233": 2.93}, "largest_move_of_a_host_atom_angstrom": {"within 5 Å": 0.75, "beyond": 0.04}, "included_correction_for_periodic_images_eV": 0.08, "near_atoms_angstrom": {"N233": [-0.42, -0.24, 0.03], "H321": [-0.39, -0.21, -0.98], "Ga254": [1.26, 0.74, 0.44], "Al241": [-0.4, -2.12, 0.43], "Al245": [-2.04, 0.72, 0.44], "N270": [1.23, 0.72, 2.37], "N226": [2.81, -0.2, -0.27], "N231": [1.23, 2.55, -0.27], "Ga217": [-0.4, -0.22, -2.91], "Ga281": [-0.41, -0.23, 2.93], "N206": [1.24, 0.73, -2.79], "N257": [-0.43, -2.09, 2.3], "N261": [-2.03, 0.68, 2.3], "N237": [1.16, -2.99, -0.2], "N240": [-2.02, 2.51, -0.2], "Ga250": [2.8, -2.05, 0.38], "Ga251": [-0.39, 3.46, 0.38], "N193": [-0.43, -2.12, -2.87], "N197": [-2.06, 0.7, -2.86], "N169": [-0.43, -0.24, -5.19]}}, "change of HSE06's formation energy in a cell of twice the area, eV": 0.03, "higher_forms_without_the_electronic_search": {"HSE06": [{"eV_higher": 0.08, "net_spin_moment_mu_B": 0, "new_bonds_angstrom": {"N165–Al213": 2.1, "N229–H321": 1.01}, "broken_bonds_angstrom": {"Al213–N229": 3.01}}], "r²SCAN": [{"eV_higher": 0.11, "net_spin_moment_mu_B": 0, "new_bonds_angstrom": {"N165–Al213": 2.11, "N229–H321": 1.01}, "broken_bonds_angstrom": {"Al213–N229": 3.0}}, {"eV_higher": 0.16, "net_spin_moment_mu_B": 0, "new_bonds_angstrom": {"N225–H321": 1.02, "Ga249–H321": 1.87}, "broken_bonds_angstrom": {"N225–Ga249": 2.66}}, {"eV_higher": 0.2, "net_spin_moment_mu_B": 0, "new_bonds_angstrom": {"N233–H321": 1.04}}]}}, {"charge": "0", "formation_energy_eV": {"HSE06": 2.97, "HISS": 2.98, "r²SCAN": 2.9}, "in_HSE06": {"net_spin_moment_mu_B": 1, "atoms": [{"atom": "H321", "bonds_angstrom": {"N233": 1.063, "Ga254": 1.787}, "bond_angles_degrees": [175.0], "iao_charge": 0.19}, {"atom": "Ga254", "bonds_angstrom": {"H321": 1.787, "N226": 1.946, "N231": 1.946, "N270": 1.958}, "bond_angles_degrees": [99.8, 103.8, 105.3, 114.8, 114.9, 115.6], "iao_charge": 0.56, "iao_charge_in_the_clean_stack": 0.84}, {"atom": "N233", "bonds_angstrom": {"H321": 1.063, "Al241": 1.873, "Al245": 1.874, "Ga217": 1.932}, "bond_angles_degrees": [96.4, 97.0, 97.8, 116.0, 116.5, 123.0], "iao_charge": -0.94, "iao_charge_in_the_clean_stack": -0.96}], "new_bonds_angstrom": {"N233–H321": 1.06, "Ga254–H321": 1.79}, "broken_bonds_angstrom": {"N233–Ga254": 2.85}, "largest_move_of_a_host_atom_angstrom": {"within 5 Å": 0.53, "beyond": 0.06}, "hirshfeld_spins": {"Ga254": 0.32, "N233": 0.18, "H321": 0.08, "N270": 0.07}, "hyperfine_couplings_MHz": [{"atom": "Ga254", "isotope": "Ga-69", "isotropic": 2144.9, "principal_values": [2033.0, 2034.0, 2367.7]}, {"atom": "H321", "isotope": "H-1", "isotropic": -53.8, "principal_values": [-98.4, -97.7, 34.6]}, {"atom": "N233", "isotope": "N-14", "isotropic": 64.4, "principal_values": [53.3, 53.5, 86.3]}, {"atom": "N270", "isotope": "N-14", "isotropic": 30.1, "principal_values": [26.1, 26.4, 37.7]}], "localised_orbitals": [{"eV": 2.85, "spin": "up", "filling": 1.0, "share_on_the_near_atoms": 0.86, "largest_shares": {"H321": 0.24, "Ga254": 0.21, "N233": 0.15, "N270": 0.08}}], "included_correction_for_periodic_images_eV": 0.0, "near_atoms_angstrom": {"H321": [0.0, 0.0, 0.0], "N233": [-0.86, -0.5, -0.38], "Ga254": [1.48, 0.87, 0.49], "Al245": [-2.12, 0.68, 0.35], "Al241": [-0.49, -2.18, 0.35], "Ga217": [-0.49, -0.28, -2.26], "N270": [1.31, 0.76, 2.44], "Ga281": [-0.37, -0.21, 2.87], "N226": [2.92, -0.19, -0.27], "N231": [1.3, 2.66, -0.27], "N206": [1.18, 0.69, -2.7], "N257": [-0.43, -2.08, 2.24], "N261": [-2.01, 0.67, 2.24], "N237": [1.14, -2.99, -0.21], "N240": [-2.02, 2.49, -0.21], "Ga250": [2.78, -2.04, 0.38], "Ga251": [-0.37, 3.44, 0.37]}}, "change of HSE06's formation energy in a cell of twice the area, eV": -0.03, "higher_forms_without_the_electronic_search": {"r²SCAN": [{"eV_higher": 0.11, "net_spin_moment_mu_B": 1, "new_bonds_angstrom": {"N225–H321": 1.07, "Ga249–H321": 1.76}, "broken_bonds_angstrom": {"N225–Ga249": 2.83}}]}}, {"charge": "−1", "formation_energy_eV": {"HSE06": 4.89, "HISS": 5.37, "r²SCAN": 4.31}, "in_HSE06": {"net_spin_moment_mu_B": 0, "atoms": [{"atom": "H321", "bonds_angstrom": {"Al209": 1.768, "Al213": 1.769, "Ga217": 1.853}, "bond_angles_degrees": [108.8, 108.9, 110.6], "iao_charge": -0.29}], "new_bonds_angstrom": {"Al209–H321": 1.77, "Al213–H321": 1.77, "Ga217–H321": 1.85}, "largest_move_of_a_host_atom_angstrom": {"within 5 Å": 0.16, "beyond": 0.04}, "localised_orbitals": [{"eV": 1.23, "spin": "both", "filling": 1.0, "share_on_the_near_atoms": 0.81, "largest_shares": {"H321": 0.35, "N201": 0.09, "N193": 0.07, "N197": 0.07}}], "included_correction_for_periodic_images_eV": 0.1, "near_atoms_angstrom": {"N233": [-0.39, -0.22, -0.14], "Ga254": [1.22, 0.71, 0.38], "Al241": [-0.41, -2.06, 0.38], "Al245": [-1.99, 0.69, 0.38], "Ga217": [-0.5, -0.28, -2.13], "N270": [1.24, 0.72, 2.35], "H321": [-2.01, -1.15, -1.52], "N226": [2.83, -0.2, -0.26], "N231": [1.24, 2.56, -0.26], "Ga281": [-0.4, -0.22, 2.9], "N206": [1.21, 0.71, -2.71], "N257": [-0.43, -2.08, 2.28], "N261": [-2.02, 0.68, 2.28], "N237": [1.16, -2.99, -0.2], "N240": [-2.02, 2.52, -0.2], "Ga250": [2.79, -2.05, 0.37], "Ga251": [-0.39, 3.46, 0.37], "Al213": [-1.99, -2.82, -2.12], "Al209": [-3.44, -0.3, -2.12]}}, "change of HSE06's formation energy in a cell of twice the area, eV": 0.0, "higher_forms_without_the_electronic_search": {"HSE06": [{"eV_higher": 0.04, "net_spin_moment_mu_B": 0, "new_bonds_angstrom": {"Al215–H321": 1.77, "Ga217–H321": 1.84, "Ga224–H321": 1.84}}], "r²SCAN": [{"eV_higher": 0.08, "net_spin_moment_mu_B": 0, "new_bonds_angstrom": {"Al241–H321": 1.76, "Al245–H321": 1.76, "Ga249–H321": 1.84}}, {"eV_higher": 2.17, "net_spin_moment_mu_B": 0, "new_bonds_angstrom": {"N225–H321": 1.11, "Ga249–H321": 1.73}, "broken_bonds_angstrom": {"N225–Ga249": 2.85}}]}}], "agreement_of_the_functionals": {"formation_energies_of_one_sign": "3 of 3"}, "run_times": ["r²SCAN relaxation in our DFT code, 22 runs (320 to 321 atoms): 85 to 706 s each on 16 vCPUs (AMD EPYC, AMD EPYC 9755, Intel Xeon).", "search of the defect's forms with the learned potential PET-MAD, 2 runs (321 atoms): 342 to 719 s each on 16 vCPUs (AMD EPYC, Intel Xeon).", "r²SCAN single point with a search for lower states in our DFT code, 4 runs (320 to 321 atoms): 108 to 269 s each on 32 vCPUs (AMD EPYC, Intel Xeon).", "r²SCAN rough single points on the proposed forms in our DFT code, 8 runs (321 atoms): 169 to 253 s each on 16 vCPUs (AMD EPYC, Intel Xeon).", "r²SCAN relaxation in our DFT code, 6 runs (321 atoms): 109 to 1,265 s each on 32 vCPUs (AMD EPYC, AMD EPYC 9755, Intel Xeon).", "relaxations with a learned potential, and not DFT, 6 runs (321 atoms): 8 to 17 s each on one shared H100.", "HSE06 relaxation in our DFT code, 7 runs (320 to 321 atoms): 240 to 1,135 s each on 32 vCPUs (AMD EPYC, AMD EPYC 9755, Intel Xeon).", "HSE06 single point with a search for lower states in our DFT code (320 atoms): 49 s on one H200.", "HSE06 single point with a search for lower states in our DFT code, 5 runs (321 atoms): 49 to 91 s each on one H100.", "HISS single point with a search for lower states in our DFT code, 3 runs (321 atoms): 70 to 107 s each on one H100.", "HISS single point with a search for lower states in our DFT code (320 atoms): 75 s on one H200.", "TASK single point with a search for lower states in our DFT code, 3 runs (321 atoms): 17 to 21 s each on one H100.", "TASK single point with a search for lower states in our DFT code (320 atoms): 121 s on 32 vCPUs (AMD EPYC).", "r²SCAN relaxation in our DFT code (320 atoms): 12 s on one H100.", "HSE06 relaxation in our DFT code (640 atoms): 41 s on one H200.", "HSE06 relaxation in our DFT code, 3 runs (641 atoms): 54 to 98 s each on one H100."]}